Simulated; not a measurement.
{"formula": "Li2SrCu2N2", "space_group": "I4_1/amd", "property": "band gap", "method": {"name": "HSE06, without phonons or spin–orbit coupling, but for the values that name the coupling", "program": "dft", "known_error": "In our tests on 80 compounds of Cu or Ag, HSE06 missed the measured gap by 0.35 eV on average, and was usually too narrow."}, "notes": ["The change that spin–orbit coupling makes to the gap is from HSE06 made self-consistent with it.", "Coordinates of k are in the reciprocal axes of the conventional cell."], "values": {"band_gap_eV": 0.92, "gap_type": "indirect", "valence_top_at": "zone-boundary point k = (0.5, 0, 0.5)", "conduction_bottom_at": "zone-boundary point k = (0.5, 0.5, 0)", "least_direct_gap_eV": 1.12, "least_direct_gap_at": "zone-boundary point k = (0.5, 0.5, 0)", "band_gap_with_spin_orbit_eV": 0.9, "conduction_bottom_with_spin_orbit_at": "zone-boundary point k = (0.5, 0.5, 0.5)", "least_direct_gap_with_spin_orbit_eV": 1.11}, "structure": {"origin_choice": 2, "cell": {"a": 3.681, "c": 27.804}, "sites": [["Li", "8e", 0, 0.25, 0.7722], ["Sr", "4a", 0, 0.75, 0.125], ["Cu", "8e", 0, 0.25, 0.3036], ["N", "8e", 0, 0.25, 0.0555]], "relaxed_in": "r²SCAN", "starting_structure": "a calculated one, made by putting other elements into a structure from the Materials Project or the Crystallography Open Database and relaxing it with the learned potential PET-OMat"}, "ground_state": {"method": "r²SCAN", "program": "dft", "energy_above_hull_meV_per_atom": 2, "band_gap_eV": 0.14, "magnetic_order": "none"}, "run_times": {"this_property": ["HSE06 single point with band energies (14 atoms, 81 k-points, bands at 4 k-points): 22 s on 16 vCPUs (AMD EPYC).", "HSE06 single point (14 atoms, 81 k-points): 26 s on 16 vCPUs (Intel Xeon).", "r²SCAN+SOC single point with band energies (14 atoms, 81 k-points, with a search for the band edges over many further k-points): 19 s on 16 vCPUs (Intel Xeon).", "HSE06+SOC single point with band energies (14 atoms, 81 k-points, bands at 4 k-points): 2.5 min on 32 vCPUs (Intel Xeon).", "Together these used 97 vCPU-minutes."]}}